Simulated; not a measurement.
{"formula": "Sc3Ag2Zn9", "space_group": "Immm", "property": "plasma frequency and Fermi velocity", "method": {"name": "r²SCAN", "program": "The DFT code and BoltzTraP2 26.3.1", "known_error": "In our tests on 28 metals, its plasma frequencies missed the measured ones by 13% in the median and were mostly too high, most of all in the magnets Fe and FeSn, at 1.7 and 2.6 times the measured."}, "notes": ["BoltzTraP2 interpolated the bands from 1031 irreducible k-points. The sums over the Fermi surface are at 300 K, without spin–orbit coupling. The plasma frequency is Drude's, unscreened. All electrons are taken to have one mean free path λ, which isn't calculated. Correlations that make electrons heavier are left out."], "caution": "The crystal's structure or ground state is in some doubt; see the notes after the results.", "values": {"plasma_frequency_eV": 4.01, "rms_fermi_velocity_1e5_m_per_s": 4.64, "resistivity_times_mean_free_path_1e-16_ohm_m2": 15.6, "lowest_plasma_frequency_eV": 3.24, "highest_plasma_frequency_eV": 4.8, "resistivity_times_mean_free_path_along_best_axis_1e-16_ohm_m2": 11.8, "resistivity_times_mean_free_path_along_worst_axis_1e-16_ohm_m2": 22.3}, "structure": {"cell": {"a": 4.287, "b": 8.491, "c": 12.731}, "sites": [["Sc", "2a", 0, 0, 0], ["Sc", "4i", 0, 0, 0.2904], ["Ag", "4h", 0, 0.1835, 0.5], ["Zn", "2d", 0.5, 0, 0.5], ["Zn", "8l", 0, 0.2821, 0.1371], ["Zn", "8l", 0, 0.3592, 0.3337]], "relaxed_in": "r²SCAN", "starting_structure": "a calculated one from the Alexandria database"}, "ground_state": {"method": "r²SCAN", "program": "dft", "energy_above_hull_meV_per_atom": 34, "magnetic_order": "none"}, "notes_on_the_results": {"notes": ["The plasma frequency is 4.80 eV along a, 3.84 along b and 3.24 along c, with a root mean square of 4.01. On their own k-mesh, these sums have 0.47 states per eV and atom at the Fermi level.", "The resistivity times λ is 11.8 × 10⁻¹⁶ Ω m² along a, 15.8 along b and 22.3 along c, with a harmonic mean of 15.6.", "The remaining notes are on the crystal's structure and ground state.", "The crystal's relaxation moved far from the starting structure."]}, "run_times": {"this_property": ["r²SCAN single point with band energies, 7 runs (14 atoms, 189 k-points): from 11 s (bands at 64 k-points) to 50 s (bands at 1,031 k-points) on 16 vCPUs (AMD EPYC), summing to 3.7 min.", "BoltzTraP2, band interpolation and Boltzmann transport, 4 runs (14 atoms, 8 bands): from 3 s (64 irreducible k-points) to 10 s (1,031 irreducible k-points) on 4 vCPUs (AMD EPYC), summing to 23 s.", "Together these used 61 vCPU-minutes."]}}